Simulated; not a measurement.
{"formula": "Zr12Zn3In", "space_group": "P4/mmm", "property": "electric field gradients and quadrupole couplings", "method": {"name": "r²SCAN", "program": "dft", "known_error": "In our tests on 74 crystals, 83 quadrupole couplings of various elements lay typically 10% from the measured ones, and within 25% four times in five, though small ones can be far off."}, "notes": ["The gradients are for atoms at rest. Vzz is the tensor's principal value of largest size. A coupling is the size of eQVzz/h, for the isotope's tabulated quadrupole moment Q (Stone, IAEA, INDC(NDS)-0833, 2021). A site's number counts its element's sites in the structure's order.", "Spin–orbit coupling is left out, which can move the gradients at and beside In. In our tests it moved some heavy elements' by next to nothing, and Bi's in Bi₂Se₃ by over half."], "values": {"sites": {"Zr1": {"Vzz_1e21_V_per_m2": 3.68, "asymmetry": 0.0, "isotope": "91Zr", "quadrupole_coupling_size_MHz": 15.7, "highest_NQR_line_MHz": 4.7}, "Zr2": {"Vzz_1e21_V_per_m2": -0.87, "asymmetry": 0.0, "isotope": "91Zr", "quadrupole_coupling_size_MHz": 3.72, "highest_NQR_line_MHz": 1.11}, "Zr3": {"Vzz_1e21_V_per_m2": 3.95, "asymmetry": 0.0, "isotope": "91Zr", "quadrupole_coupling_size_MHz": 16.8, "highest_NQR_line_MHz": 5.04}, "Zr4": {"Vzz_1e21_V_per_m2": 4.02, "asymmetry": 0.06, "isotope": "91Zr", "quadrupole_coupling_size_MHz": 17.1, "highest_NQR_line_MHz": 5.13}, "Zr5": {"Vzz_1e21_V_per_m2": 1.6, "asymmetry": 0.11, "isotope": "91Zr", "quadrupole_coupling_size_MHz": 6.82, "highest_NQR_line_MHz": 2.04}, "Zn1": {"Vzz_1e21_V_per_m2": -0.1, "asymmetry": 0.0, "isotope": "67Zn", "quadrupole_coupling_size_MHz": 0.298, "highest_NQR_line_MHz": 0.089}, "Zn2": {"Vzz_1e21_V_per_m2": -0.16, "asymmetry": 0.0, "isotope": "67Zn", "quadrupole_coupling_size_MHz": 0.459, "highest_NQR_line_MHz": 0.138}, "In": {"Vzz_1e21_V_per_m2": 0.8, "asymmetry": 0.0, "Vzz_axis": "along c", "isotope": "115In", "quadrupole_coupling_size_MHz": 14.9, "highest_NQR_line_MHz": 2.49}}}, "structure": {"cell": {"a": 4.377, "c": 17.48}, "sites": [["Zr", "1a", 0, 0, 0], ["Zr", "1b", 0, 0, 0.5], ["Zr", "2g", 0, 0, 0.2463], ["Zr", "4i", 0, 0.5, 0.1234], ["Zr", "4i", 0, 0.5, 0.3697], ["Zn", "1c", 0.5, 0.5, 0], ["Zn", "2h", 0.5, 0.5, 0.2463], ["In", "1d", 0.5, 0.5, 0.5]], "relaxed_in": "r²SCAN", "starting_structure": "a calculated one from the Alexandria database"}, "ground_state": {"method": "r²SCAN", "program": "dft", "energy_above_hull_meV_per_atom": 28, "magnetic_order": "none"}, "notes_on_the_results": {"notes": ["By Löwdin's projections, In's p orbital along the axis of Vzz holds 0.94 electrons, and the two across it 0.91 each on average. These counts move charge from anions to cations, so they compare only between sites with like neighbours, and to about 0.03 electron. In our tests an imbalance of under 0.2 electron followed the gradient poorly.", "At Zr1, Zr2, Zr3, Zr4, Zr5, Zn1 and Zn2, a coarser mesh of k-points may change the gradient by up to a quarter, or by 0.04 × 10²¹ V/m² where it is small."]}, "run_times": {"this_property": ["r²SCAN single point with electric field gradients (16 atoms, 576 k-points): 23 s on 16 vCPUs (AMD EPYC).", "r²SCAN single point with electric field gradients (16 atoms, 256 k-points): 51 s on 4 vCPUs (AMD EPYC).", "r²SCAN single point (16 atoms, 676 k-points): 27 s on 16 vCPUs (AMD EPYC).", "Together these used 17 vCPU-minutes."]}}